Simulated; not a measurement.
{"formula": "Ag2SO4", "space_group": "Fddd", "property": "relaxed structure and ground state", "method": {"name": "B3LYP", "program": "dft", "in_general": "The crystal is relaxed with density functional theory in a plane-wave PAW code, using B3LYP, a hybrid functional that was fitted to molecules, with a fifth of exact exchange, with spin. DFT starts from a learned potential's guess (PET-MAD or PET-OMat) where that lies near the starting structure, and from the starting structure too where the guess goes far. A few collinear magnetic orders are tried wherever a moment survives, and the relaxation keeps the starting symmetry unless such an order lowers it. All this is at 0 K, for perfectly ordered crystals, without zero-point energy, spin–orbit coupling, a Hubbard U or long-range dispersion forces. Here r²SCAN relaxes each crystal first and searches its magnetic orders. B3LYP then relaxes it again on a coarser k-mesh, and its energy is corrected to the usual mesh by the change that r²SCAN shows between the two. In HSE06, where we tested it, that leaves an error of about 2 meV per atom in an insulator, and up to 20 in a metal. Where both functionals give a crystal no moments and a gap of over 0.15 eV, and r²SCAN shows that the coarser mesh displaces its structure, that is corrected in the same way."}, "structure": {"origin_choice": 2, "cell": {"a": 5.9, "b": 11.329, "c": 12.43}, "sites": [["Ag", "16f", 0.125, 0.4312, 0.125], ["S", "8a", 0.125, 0.125, 0.125], ["O", "32h", 0.0192, 0.298, 0.4436]], "relaxed_in": "B3LYP", "starting_structure": "a measured one from the Crystallography Open Database", "before_relaxation": {"space_group": "Fddd", "origin_choice": 2, "cell": {"a": 5.796, "b": 10.224, "c": 12.667}, "sites": [["Ag", "16f", 0.125, 0.4437, 0.125], ["S", "8a", 0.125, 0.125, 0.125], ["O", "32h", 0.0192, 0.2888, 0.4429]]}}, "values": {"volume_Å3_per_atom": 14.84, "density_g_per_cm3": 4.99, "formation_energy_eV_per_atom": -0.958, "band_gap_eV": 3.32, "least_direct_gap_eV": 3.5, "magnetic_order": "none"}, "measured": ["Measured at an unlisted temperature: a = 5.796 Å, b = 10.224 Å and c = 12.667 Å (Brese et al., Journal of Solid State Chemistry, 1990; COD 1509700). The relaxed volume is 10.7% larger. In the measured cell, the relaxed fractional coordinates put every atom within 0.13 Å of its measured place."], "notes_on_the_results": {"notes": ["Relaxed Ag₂SO₄: space group Fddd, 14 atoms in the primitive cell, 14.84 Å³ per atom, 4.99 g/cm³", "Neighbours: Ag has 6 O (2 at 2.35, 2 at 2.62 and 2 at 2.86 Å). S has 4 O at 1.49 Å. O has 1 S at 1.49 Å and 3 Ag (1 at 2.35, 1 at 2.62 and 1 at 2.86 Å). The shortest Ag–Ag distance is 3.21 Å.", "Formation energy: −0.958 eV per atom, from fcc Ag (space group Fm-3m), orthorhombic S₈ (space group Fddd) and O₂ molecules.", "Magnetism: no moments.", "r²SCAN had relaxed the crystal to 13.68 Å³ per atom.", "Band gap (B3LYP): 3.32 eV, indirect, from a point near k = (0, 0, 0.83) to Γ. The least direct gap is 3.50 eV, at Γ. On this structure r²SCAN's gap is 1.74 eV, and its least direct gap is 1.90 eV. Here k is in the reciprocal axes of the conventional cell."]}, "run_times": {"this_calculation": ["r²SCAN single point, 4 runs (14 atoms): from 7 s (4×4×4 k-mesh, spin-polarised) to 19 s (240 k-points) on 4 vCPUs, summing to 43 s.", "r²SCAN relaxation, 2 runs (14 atoms, 4×4×4 k-mesh): 5 s (2 steps) and 25 s (8 steps) on 4 vCPUs (AMD EPYC).", "B3LYP relaxation (14 atoms, 45 k-points, 8 steps): 47 s on 16 vCPUs (AMD EPYC).", "r²SCAN single point with band energies, 3 runs (14 atoms, 45 k-points): from 12 s (bands at 11 k-points) to 22 s (bands at 58 k-points) on 4 vCPUs (Intel Xeon), summing to 50 s.", "B3LYP single point with band energies (14 atoms, 45 k-points, bands at 2 k-points): 33 s on 16 vCPUs (Intel Xeon).", "Together these used 30 vCPU-minutes."]}}